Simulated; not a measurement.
{"formula": "Nb2MnRh3", "space_group": "Cmmm", "property": "plasma frequency and Fermi velocity", "method": {"name": "r²SCAN", "program": "The DFT code and BoltzTraP2 26.3.1", "known_error": "In our tests on 28 metals, its plasma frequencies missed the measured ones by 13% in the median and were mostly too high, most of all in the magnets Fe and FeSn, at 1.7 and 2.6 times the measured."}, "notes": ["BoltzTraP2 interpolated the bands from 961 irreducible k-points. The sums over the Fermi surface are at 300 K, without spin–orbit coupling. The plasma frequency is Drude's, unscreened. All electrons are taken to have one mean free path λ, which isn't calculated. Correlations that make electrons heavier are left out.", "These are the figures of the magnetic order that is given, and can change much with that order.", "The remaining notes are on the crystal's structure and ground state.", "r²SCAN can give a metal moments that are too large, or that the real one lacks, and can choose the wrong order."], "values": {"plasma_frequency_eV": 4.8, "rms_fermi_velocity_1e5_m_per_s": 4.97, "resistivity_times_mean_free_path_1e-16_ohm_m2": 11.4, "lowest_plasma_frequency_eV": 4.23, "highest_plasma_frequency_eV": 5.23, "resistivity_times_mean_free_path_along_best_axis_1e-16_ohm_m2": 9.59, "resistivity_times_mean_free_path_along_worst_axis_1e-16_ohm_m2": 14.4, "spin_polarisation_of_current_percent": -34}, "structure": {"cell": {"a": 4.019, "b": 12.048, "c": 3.72}, "sites": [["Nb", "4i", 0, 0.3388, 0], ["Mn", "2a", 0, 0, 0], ["Rh", "2c", 0.5, 0, 0.5], ["Rh", "4j", 0, 0.1652, 0.5]], "relaxed_in": "r²SCAN", "starting_structure": "a calculated one from the Alexandria database"}, "ground_state": {"method": "r²SCAN", "program": "dft", "energy_above_hull_meV_per_atom": 11, "magnetic_order": "ferromagnetic"}, "notes_on_the_results": {"notes": ["The plasma frequency is 5.23 eV along c, 4.88 along a and 4.23 along b, with a root mean square of 4.80.", "The resistivity times λ is 9.59 × 10⁻¹⁶ Ω m² along c, 11.2 along a and 14.4 along b, with a harmonic mean of 11.4.", "The mean plasma frequency is 2.76 eV for the majority spin and 3.92 eV for the minority spin, which add in squares. In these sums the two spins have 0.14 and 0.40 states per eV and atom, with root-mean-square velocities of 5.64 and 4.71 × 10⁵ m/s. With one relaxation time, the current's spin polarisation is 34%, in favour of the minority spin."]}, "run_times": {"this_property": ["r²SCAN single point with band energies, 6 runs (6 atoms, 972 k-points, spin-polarised): from 10 s (bands at 481 k-points) to 18 s (bands at 320 k-points) on 16 vCPUs (AMD EPYC), summing to 87 s.", "BoltzTraP2, band interpolation and Boltzmann transport, 3 runs (6 atoms, 13 bands): from 10 s (375 irreducible k-points) to 15 s (961 irreducible k-points) on 4 vCPUs (AMD EPYC), summing to 36 s.", "Together these used 26 vCPU-minutes."]}}